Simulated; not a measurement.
{"formula": "Sc5Pb3", "space_group": "P6_3/mcm", "property": "relaxed structure and ground state", "method": {"name": "SCAN", "program": "VASP 6.6.1", "in_general": "The crystal is relaxed with density functional theory in VASP, a plane-wave PAW code, using SCAN, a meta-GGA functional, with spin. DFT starts from a learned potential's guess (PET-MAD or PET-OMat) where that lies near the starting structure, and from the starting structure too where the guess goes far. A few collinear magnetic orders are tried wherever a moment survives, and the relaxation keeps the starting symmetry unless such an order lowers it. All this is at 0 K, for perfectly ordered crystals, without zero-point energy, spin–orbit coupling, a Hubbard U or long-range dispersion forces. VASP gives the energies, forces and stresses, and our own optimiser moves the atoms and the cell, with the stress corrected for the finite cutoff."}, "structure": {"cell": {"a": 8.464, "c": 6.17}, "sites": [["Sc", "4d", "1/3", "2/3", 0], ["Sc", "6g", 0.2372, 0, 0.25], ["Pb", "6g", 0.6076, 0, 0.25]], "relaxed_in": "SCAN", "starting_structure": "a measured one from the Crystallography Open Database", "before_relaxation": {"space_group": "P6_3/mcm", "cell": {"a": 8.467, "c": 6.158}, "sites": [["Sc", "4d", "1/3", "2/3", 0], ["Sc", "6g", 0.24, 0, 0.25], ["Pb", "6g", 0.606, 0, 0.25]]}}, "values": {"volume_Å3_per_atom": 23.93, "density_g_per_cm3": 7.34, "formation_energy_eV_per_atom": -0.695, "band_gap_eV": 0.0, "magnetic_order": "none"}, "measured": ["Measured at an unlisted temperature: a = 8.467 Å and c = 6.158 Å (Jeitschko and Parthé, Acta Crystallographica 19, 275, 1965; COD 2310215). The relaxed volume is 0.1% larger. In the measured cell, the relaxed fractional coordinates put every atom within 0.03 Å of its measured place."], "notes_on_the_results": {"notes": ["Relaxed Sc₅Pb₃: space group P6_3/mcm, 16 atoms in the primitive cell, 23.93 Å³ per atom, 7.34 g/cm³", "Neighbours: Sc1 has 6 Pb at 3.03 Å and 8 Sc (2 at 3.08 and 6 at 3.65 Å). Sc2 has 5 Pb (2 at 2.90, 1 at 3.14 and 2 at 3.35 Å) and 10 Sc (2 at 3.48, 4 at 3.65 and 4 at 3.68 Å). Pb has 9 Sc at 2.90 to 3.35 Å. The shortest Pb–Pb distance is 3.58 Å.", "Formation energy: −0.695 eV per atom, from hcp Sc (space group P6_3/mmc, ferromagnetic in SCAN, unlike the real metal) and fcc Pb (space group Fm-3m).", "Magnetism: no moments. No lower state came from starting with parallel spins.", "Band gap (SCAN): none, so it is a metal. The density of states at the Fermi level, averaged over about 0.1 eV, is 0.62 per eV per atom."]}, "run_times": {"this_calculation": ["The learned potential PET-MAD, first guess at the structure, which DFT may not use (16 atoms): 13 s on 4 vCPUs (AMD EPYC).", "VASP, SCAN single point, 3 runs (16 atoms, light settings): from 10 min (80 k-points) to 29 min (80 k-points, spin-polarised) on 4 vCPUs (AMD EPYC), summing to 53 min.", "VASP, SCAN single point (16 atoms, 175 k-points): 7.3 min on 16 vCPUs (Intel Xeon).", "The learned potential PET-OMat, finite-difference Hessian to precondition DFT's relaxation (16 atoms): 10 s on 4 vCPUs (AMD EPYC).", "VASP, SCAN relaxation (16 atoms, 80 k-points, 4 steps): 9.6 min on 16 vCPUs (AMD EPYC).", "VASP, SCAN single point with band energies (16 atoms, 175 k-points, bands at 64 k-points): 23 min on 16 vCPUs (AMD EPYC).", "Together these used 14 vCPU-hours."]}}